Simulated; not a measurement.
{"formula": "BiTa3O9", "space_group": "P2_1/m", "property": "Raman spectrum", "method": {"name": "harmonic modes at Γ, from force constants, Born charges and Raman tensors by perturbation theory in r²SCAN, with Placzek's formula for a powder's areas at 532 nm and 300 K, off resonance", "program": "The DFT code, with our own scripts for the modes, their symmetries and their areas", "known_error": "In our tests on 40 insulators, half of 110 measured Raman lines were met within 1.4%, and nine in ten within 7%; none of those crystals had an imaginary mode at Γ."}, "notes": ["Strongest means of largest area. Widths aren't calculated, and a narrow line may stand taller.", "Only a few kinds of bond are examined in naming a mode's motion, so it may also stretch others.", "The vibrations are calculated without spin–orbit coupling, which can shift them with such heavy atoms.", "The remaining notes are on the crystal's structure and ground state.", "With spin–orbit coupling a gap in r²SCAN is usually too narrow, so it needn't be nearer the real one than the gap without."], "caution": "Some of these results are doubtful; see the notes after them.", "values": {"lines_allowed_by_symmetry": 36, "strongest_line_cm-1": null, "strongest_line_percent_of_area": null, "strongest_line_efficiency_1e-9_per_cm_per_sr": null, "total_efficiency_1e-9_per_cm_per_sr": null, "lines": [{"frequency_cm-1": 58, "symmetry": "Ag", "area_percent_of_strongest": null, "kinetic_energy_and_motion": "Bi 93%"}, {"frequency_cm-1": 71, "symmetry": "Ag", "area_percent_of_strongest": null, "kinetic_energy_and_motion": "Bi 96%"}, {"frequency_cm-1": 73, "symmetry": "Bg", "area_percent_of_strongest": null, "kinetic_energy_and_motion": "Ta 96%"}, {"frequency_cm-1": 100, "symmetry": "Bg", "area_percent_of_strongest": null, "kinetic_energy_and_motion": "Bi 74%, Ta 20%"}, {"frequency_cm-1": 135, "symmetry": "Ag", "area_percent_of_strongest": null, "kinetic_energy_and_motion": "Ta 71%, O 27%"}, {"frequency_cm-1": 148, "symmetry": "Bg", "area_percent_of_strongest": null, "kinetic_energy_and_motion": "Ta 89%"}, {"frequency_cm-1": 167, "symmetry": "Ag", "area_percent_of_strongest": null, "kinetic_energy_and_motion": "Ta 58%, O 41%"}, {"frequency_cm-1": 186, "symmetry": "Ag", "area_percent_of_strongest": null, "kinetic_energy_and_motion": "O 60%, Ta 39%"}, {"frequency_cm-1": 189, "symmetry": "Bg", "area_percent_of_strongest": null, "kinetic_energy_and_motion": "Ta 55%, O 26%, Bi 19%"}, {"frequency_cm-1": 209, "symmetry": "Ag", "area_percent_of_strongest": null, "kinetic_energy_and_motion": "O 77%, Ta 21%"}, {"frequency_cm-1": 241, "symmetry": "Ag", "area_percent_of_strongest": null, "kinetic_energy_and_motion": "O 64%, Ta 34%"}, {"frequency_cm-1": 247, "symmetry": "Bg", "area_percent_of_strongest": null, "kinetic_energy_and_motion": "O 81%, Ta 18%"}, {"frequency_cm-1": 267, "symmetry": "Ag", "area_percent_of_strongest": null, "kinetic_energy_and_motion": "O 89%"}, {"frequency_cm-1": 284, "symmetry": "Bg", "area_percent_of_strongest": null, "kinetic_energy_and_motion": "O 97%"}, {"frequency_cm-1": 296, "symmetry": "Ag", "area_percent_of_strongest": null, "kinetic_energy_and_motion": "O 78%, Ta 20%"}, {"frequency_cm-1": 306, "symmetry": "Ag", "area_percent_of_strongest": null, "kinetic_energy_and_motion": "O 98%"}, {"frequency_cm-1": 318, "symmetry": "Bg", "area_percent_of_strongest": null, "kinetic_energy_and_motion": "O 96%"}, {"frequency_cm-1": 334, "symmetry": "Ag", "area_percent_of_strongest": null, "kinetic_energy_and_motion": "O 86%"}, {"frequency_cm-1": 352, "symmetry": "Bg", "area_percent_of_strongest": null, "kinetic_energy_and_motion": "O 96%"}, {"frequency_cm-1": 361, "symmetry": "Ag", "area_percent_of_strongest": null, "kinetic_energy_and_motion": "O 95%"}, {"frequency_cm-1": 374, "symmetry": "Ag", "area_percent_of_strongest": null, "kinetic_energy_and_motion": "O 97%"}, {"frequency_cm-1": 407, "symmetry": "Bg", "area_percent_of_strongest": null, "kinetic_energy_and_motion": "O 96%"}, {"frequency_cm-1": 411, "symmetry": "Ag", "area_percent_of_strongest": null, "kinetic_energy_and_motion": "O 98%"}, {"frequency_cm-1": 436, "symmetry": "Ag", "area_percent_of_strongest": null, "kinetic_energy_and_motion": "O 99%"}, {"frequency_cm-1": 439, "symmetry": "Bg", "area_percent_of_strongest": null, "kinetic_energy_and_motion": "O 100%; stretches Ta–O"}, {"frequency_cm-1": 447, "symmetry": "Ag", "area_percent_of_strongest": null, "kinetic_energy_and_motion": "O 97%"}, {"frequency_cm-1": 474, "symmetry": "Ag", "area_percent_of_strongest": null, "kinetic_energy_and_motion": "O 99%; stretches Ta–O"}, {"frequency_cm-1": 520, "symmetry": "Bg", "area_percent_of_strongest": null, "kinetic_energy_and_motion": "O 99%; stretches Ta–O"}, {"frequency_cm-1": 573, "symmetry": "Bg", "area_percent_of_strongest": null, "kinetic_energy_and_motion": "O 99%; stretches Ta–O"}, {"frequency_cm-1": 611, "symmetry": "Ag", "area_percent_of_strongest": null, "kinetic_energy_and_motion": "O 99%; stretches Ta–O"}, {"frequency_cm-1": 619, "symmetry": "Bg", "area_percent_of_strongest": null, "kinetic_energy_and_motion": "O 99%; stretches Ta–O"}, {"frequency_cm-1": 664, "symmetry": "Ag", "area_percent_of_strongest": null, "kinetic_energy_and_motion": "O 97%; stretches Ta–O"}, {"frequency_cm-1": 697, "symmetry": "Bg", "area_percent_of_strongest": null, "kinetic_energy_and_motion": "O 97%; stretches Ta–O"}, {"frequency_cm-1": 859, "symmetry": "Bg", "area_percent_of_strongest": null, "kinetic_energy_and_motion": "O 100%; stretches Ta–O"}, {"frequency_cm-1": 940, "symmetry": "Ag", "area_percent_of_strongest": null, "kinetic_energy_and_motion": "O 97%; stretches Ta–O"}, {"frequency_cm-1": 961, "symmetry": "Bg", "area_percent_of_strongest": null, "kinetic_energy_and_motion": "O 99%; stretches Ta–O"}], "optical_modes_by_where_symmetry_allows_them": {"Raman": "20Ag + 16Bg", "infrared": "18Au + 21Bu"}, "mean_electronic_permittivity": 5.51}, "structure": {"cell": {"a": 5.393, "b": 7.545, "c": 8.25, "beta": 92.55}, "sites": [["Bi", "2e", 0.0409, 0.25, 0.438], ["Ta", "2a", 0, 0, 0], ["Ta", "4f", 0.4729, 0.0062, 0.6995], ["O", "2e", 0.087, 0.25, 0.9838], ["O", "2e", 0.3518, 0.25, 0.6601], ["O", "2e", 0.435, 0.25, 0.3122], ["O", "4f", 0.1573, 0.5563, 0.789], ["O", "4f", 0.2664, 0.537, 0.4681], ["O", "4f", 0.3176, 0.55, 0.1228]], "relaxed_in": "r²SCAN", "starting_structure": "a calculated one from the Alexandria database"}, "ground_state": {"method": "r²SCAN", "program": "dft", "energy_above_hull_meV_per_atom": 11, "magnetic_order": "none"}, "notes_on_the_results": {"notes": ["By the unsettled areas, the line of largest area, at 71 cm⁻¹ and of symmetry Ag, has an efficiency of 257 × 10⁻⁹ per cm and steradian, and 11% of the area of all the lines. Together, they have 2323 × 10⁻⁹ per cm and steradian.", "The line at 58 cm⁻¹ is 90% as strong as the strongest, so a small error could make them change places.", "No strongest line or area counts as a value, since the structure is unstable as calculated.", "In the vibration at 71 cm⁻¹, with the largest move of an atom taken as 0.1 Å, the first-order changes of length include −0.09 to +0.10 Å for Bi–O (2.41 to 2.57 Å long, and changing most at 2.41).", "For the three strongest lines by the unsettled areas, the sites with at least 15% of the kinetic energy are: Bi (96%) in the Ag line at 71 cm⁻¹; Bi (93%) in the Ag line at 58 cm⁻¹; O4 (71%) and O6 (20%) in the Ag line at 664 cm⁻¹. An element's sites are numbered in the structure's order.", "An imaginary frequency means that in r²SCAN the crystal would distort along that vibration. Moving the atoms along the vibration at 64i cm⁻¹ would lower the space group to P2_1.", "An imaginary mode, Au at 64i cm⁻¹, isn't Raman-active, and so isn't among the lines.", "Its harmonic spectrum, by frozen waves, has a mode of 64i cm⁻¹ at Γ, so the crystal may distort at 0 K, and all of this is for the undistorted structure.", "The remaining notes are on the crystal's structure and ground state.", "Without spin–orbit coupling, a wide gap in r²SCAN of an oxide of Bi is typically within about 10% of the measured edge of absorption."]}, "run_times": {"this_property": ["r²SCAN DFPT Γ-point phonons, permittivity and Born charges with their ground state (26 atoms, 24 k-points, further k-points of its own for the field's response): 83 s on 16 vCPUs (AMD EPYC).", "r²SCAN DFPT Raman tensors and χ⁽²⁾ with their ground state (26 atoms, 12 k-points, 96-point k-mesh for the density and further k-points of its own for the field's response): 2.6 min on 16 vCPUs (AMD EPYC).", "Together these used 64 vCPU-minutes."]}}